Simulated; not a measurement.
{"formula": "Bi2S6O21", "space_group": "P-1", "property": "point defect", "of": {"defect": "Pb on Bi's site", "site": ["Bi", "2i", 0.0906, 0.0944, 0.2668]}, "method": {"name": "DD-RSH-CAM supercell at one k-point, with the atoms held where r²SCAN+rVV10 left them after a search in PBEsol, and corrected for its size", "program": "VASP 6.6.1, with our DFT code for the band gap and the permittivities, and pydefect 0.10.1 for the correction", "known_error": "Four deep acceptors' levels were 0.4 to 1.2 eV deeper than measured."}, "notes": ["Only the nearest neighbours are listed, so longer bonds may be left out.", "In our tests on nine oxides of Zn, Cd or main-group metals, DD-RSH-CAM's gap was always wider than the measured one, by 0.7 eV on average. So this gap may be too wide, and levels may lie nearer one edge or both than is given.", "The remaining notes are on the crystal's structure and ground state.", "A crystal with this formula and space group has been made, but this one began from another, predicted structure, and needn't have the same arrangement of atoms.", "Without spin–orbit coupling, a wide gap in r²SCAN+rVV10 of an oxide of Bi is typically within about 10% of the measured edge of absorption.", "With spin–orbit coupling a gap in r²SCAN+rVV10 is usually too narrow, so it needn't be nearer the real one than the gap without."], "caution": "Some of these results are doubtful; see the notes after them.", "values": {"host_band_gap_eV": 8.13, "stable_charges": null, "transition_levels": [{"charges": "0/-1", "above_valence_band_eV": null, "below_conduction_band_eV": null}]}, "structure": {"cell": {"a": 6.54, "b": 10.185, "c": 11.474, "alpha": 91.13, "beta": 97.35, "gamma": 94.39}, "sites": [["Bi", "2i", 0.0906, 0.0944, 0.2668], ["Bi", "2i", 0.3416, 0.4136, 0.7239], ["S", "2i", 0.0838, 0.8098, 0.4493], ["S", "2i", 0.1296, 0.446, 0.2349], ["S", "2i", 0.1658, 0.1698, 0.9296], ["S", "2i", 0.2218, 0.6736, 0.9089], ["S", "2i", 0.4247, 0.0672, 0.7746], ["S", "2i", 0.4673, 0.702, 0.5419], ["O", "2i", 0.0169, 0.5118, 0.6894], ["O", "2i", -0.0118, 0.0975, 0.8615], ["O", "2i", 0.0052, 0.4216, 0.1068], ["O", "2i", 0.029, 0.7978, 0.5672], ["O", "2i", 0.0706, 0.2474, 0.6423], ["O", "2i", 0.166, 0.9414, 0.4234], ["O", "2i", 0.1878, 0.7776, 0.8245], ["O", "2i", 0.1698, 0.165, 0.0545], ["O", "2i", 0.2127, 0.3225, 0.2698], ["O", "2i", 0.2107, 0.302, 0.8885], ["O", "2i", 0.2477, 0.7121, 0.0296], ["O", "2i", 0.2681, 0.7153, 0.4406], ["O", "2i", 0.2396, 0.0076, 0.7032], ["O", "2i", 0.2905, 0.5474, 0.2191], ["O", "2i", 0.3686, 0.5831, 0.8756], ["O", "2i", 0.381, 0.6272, 0.6325], ["O", "2i", 0.4115, 0.0191, 0.2044], ["O", "2i", 0.364, 0.0869, 0.9072], ["O", "2i", 0.4058, 0.3741, 0.5253], ["O", "2i", 0.4472, 0.1668, 0.4233], ["O", "2i", 0.5107, 0.803, 0.2637]], "relaxed_in": "r²SCAN+rVV10", "starting_structure": "a calculated one from the Alexandria database"}, "ground_state": {"method": "r²SCAN+rVV10", "program": "our DFT code", "energy_above_hull_meV_per_atom": 0, "magnetic_order": "none"}, "notes_on_the_results": {"notes": ["Charges from +1 to −1 were calculated, in a supercell of 116 atoms whose images lie 11.7 Å apart. There, at one mean-value k-point, away from Γ, VASP relaxed ten defect structures with PBEsol, and then, with r²SCAN+rVV10, the best at each charge that the defect held. A relaxation stops, often at its first step in the second functional, once it is predicted to gain under 4 meV more in the first or 8 meV in the second, and that gain is counted. One that runs out of steps may have up to 50 meV left. The size correction (after Kumagai and Oba) uses a static permittivity of 10.0 to 16.1 by axis. Of two sites it is on the one that is lowest at a charge of −1, by 0.04 eV in PBEsol. Its other charges were started only there, and on another site its levels may differ.", "VASP then ran DD-RSH-CAM on three of the defect's structures and on the perfect cell, with the atoms held. Those are the states that were stable in r²SCAN or might become so, and the hybrid hasn't tested any other charge. The valence-band top is the perfect cell's highest level, moved by r²SCAN's step from its k-point to the true top, and the gap of 8.1 eV is DD-RSH-CAM's by our DFT code. These values leave out spin–orbit coupling, which narrows the ground state's gap by 1.12 eV. DD-RSH-CAM's share of exact exchange falls from 100% at short range to 33% at long range, which is the inverse of the crystal's electronic permittivity, and is half way between at 0.4 Å.", "The study in r²SCAN has these doubts. A hole traps itself beside it by 1.42 eV, and in the perfect crystal by 1.32 eV, so the defect hardly binds it, and the energy and levels at a charge of 0 aren't counted. The hybrid ran only on its structures, so a level beside a charge of 0 isn't settled here either.", "As the Fermi level rises through the gap, the defect's charge seems to go from 0 to −1. (0/−1) isn't settled, and came out 1.89 eV above the valence-band top and 6.24 eV below the conduction-band bottom. No positive state was found to be stable in the gap (but no starting structure put a second hole into the first one's distortion).", "Counting from the valence-band top, the study from r²SCAN+rVV10's energies, in HSE06's gap of 6.0 eV, has (0/−1) at 1.42 eV. That puts (0/−1) 4.60 eV below HSE06's conduction-band bottom. That study's energy at a charge of 0 isn't plain r²SCAN's, whose self-interaction tends to spread a carrier. The trapped hole's energy is taken from its orbital, as calculated in the same structure without that carrier. Not all of that study's levels are settled.", "At a charge of −1, it has 9 O at 2.49 to 2.84 Å, where Bi had 9 O at 2.39 to 2.80 Å. At a charge of 0, with one unpaired electron and 42% of the atoms' spin on one Pb, it has 9 O at 2.42 to 2.82 Å, where Bi had 9 O at 2.39 to 2.80 Å.", "At a charge of 0, DD-RSH-CAM leaves a force of 0.8 eV/Å, net of any in the perfect cell, on an atom, so that state might gain up to some tenths of an eV by relaxing. With self-interaction taken out, the study in r²SCAN traps a hole 1.42 eV from the valence-band top, at a charge of 0. Methods can differ by half an eV or more on such a carrier, even on one structure.", "Spin–orbit coupling is left out, and could move a level in the 6p shell of Pb by half an eV or more, though hardly one in its 6s shell. At a charge of +1, r²SCAN+rVV10's own state would be stable. It is left out, since this method can't put a further hole's energy on the same footing as the trapped first one's, so the defect may well turn positive.", "The remaining notes are on the crystal's structure and ground state.", "The crystal's relaxation moved far from the starting structure.", "The crystal's strongest bonds, judged by their lengths, formed layers before its relaxation, and now form a three-dimensional network.", "The ground state's band edges weren't searched for again with spin–orbit coupling, so its gap with that may be too wide."]}, "run_times": {"this_property": ["Our DFT code, r²SCAN DFPT permittivity and Born charges with their ground state (58 atoms, 16 k-points, further k-points of its own for the field's response): 54 s on 16 vCPUs (AMD EPYC).", "Our DFT code, RPA@r²SCAN dielectric matrix at one q-point with its ground state (58 atoms, 2 k-points, 3,151 empty bands, 100 eV screening cutoff): 6.3 min on 16 vCPUs (Intel Xeon).", "Our DFT code, DD-RSH-CAM single point (58 atoms, 8 k-points): 5.4 min on 32 vCPUs (Intel Xeon).", "Our DFT code, DD-RSH-CAM's screened stand-in single point with band energies (58 atoms, 8 k-points, bands at 1 k-point): 5.8 min on 32 vCPUs (Intel Xeon).", "Our DFT code, r²SCAN single point, 2 runs (58 atoms): 14 s (16 k-points) and 39 s (60 k-points) on 16 vCPUs (AMD EPYC).", "Our DFT code, r²SCAN single point with band energies, 2 runs (58 atoms, 16 k-points): 20 s (bands at 14 k-points) and 51 s (bands at 63 k-points) on 16 vCPUs (AMD EPYC).", "Our DFT code, HSE06 single point with band energies (58 atoms, 8 k-points, bands at 1 k-point): 5.6 min on 32 vCPUs (AMD EPYC).", "Our DFT code, r²SCAN single point with band energies (58 atoms, 32 k-points, bands at 4 k-points): 27 s on 16 vCPUs (AMD EPYC).", "Our DFT code, r²SCAN DFPT Γ-point phonons, permittivity and Born charges with their ground state (58 atoms, 16 k-points, further k-points of its own for the field's response): 5.2 min on 16 vCPUs (AMD EPYC).", "pydefect, finite-size charge corrections, 19 runs: 2 to 9 s each on 4 vCPUs (AMD EPYC), summing to 94 s.", "Its runs, timed or not, include those on the perfect crystal, and the semilocal search for the defect's structures."]}}